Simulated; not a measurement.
{"formula": "Ba3PdSn3", "space_group": "C2/m", "property": "electric field gradients and quadrupole couplings", "method": {"name": "r²SCAN", "program": "our DFT code", "known_error": "In our tests on 74 crystals, 83 quadrupole couplings of various elements lay typically 10% from the measured ones, and within 25% four times in five, though small ones can be far off."}, "notes": ["The gradients are for atoms at rest. Vzz is the tensor's principal value of largest size. A coupling is the size of eQVzz/h, for the isotope's tabulated quadrupole moment Q (Stone, IAEA, INDC(NDS)-0833, 2021). A site's number counts its element's sites in the structure's order.", "Spin–orbit coupling is left out, which can move the gradients at and beside Sn. In our tests it moved some heavy elements' by next to nothing, and Bi's in Bi₂Se₃ by over half.", "The gradient at Pd is what is left of large parts that cancel. In our repeats of gradients over 0.3 × 10²¹ V/m² that passed our other checks, our DFT code's and VASP's sizes differed by over a quarter at 3 of 36 sites of Pd and 12 of 55 of Pt."], "caution": "Some of these results are doubtful; see the notes after them.", "structure": {"cell": {"a": 12.488, "b": 4.909, "c": 16.505, "beta": 103.97}, "sites": [["Ba", "4i", -0.0194, 0, 0.3803], ["Ba", "4i", 0.1153, 0, 0.9217], ["Ba", "4i", 0.2158, 0, 0.2335], ["Pd", "4i", 0.3234, 0, 0.6205], ["Sn", "4i", 0.2863, 0, 0.4533], ["Sn", "4i", 0.4064, 0, 0.9243], ["Sn", "4i", 0.4874, 0, 0.7692]], "relaxed_in": "r²SCAN", "starting_structure": "a calculated one from the Alexandria database"}, "values": {"sites": {"Ba1": {"Vzz_1e21_V_per_m2": 10.6, "asymmetry": 0.02, "Vzz_axis": "at 84° to its shortest bond (to Pd)", "isotope": "137Ba", "quadrupole_coupling_size_MHz": 60.7, "highest_NQR_line_MHz": 30.3}, "Ba2": {"Vzz_1e21_V_per_m2": -2.43, "asymmetry": 0.63, "Vzz_axis": "at 53° to its shortest bond (to Sn)", "isotope": "137Ba", "quadrupole_coupling_size_MHz": 13.9, "highest_NQR_line_MHz": 7.38}, "Ba3": {"Vzz_1e21_V_per_m2": -2.37, "asymmetry": 0.55, "Vzz_axis": "along c", "isotope": "137Ba", "quadrupole_coupling_size_MHz": 13.5, "highest_NQR_line_MHz": 7.1}, "Pd": {"Vzz_1e21_V_per_m2": -9.98, "asymmetry": 0.8, "isotope": "105Pd", "quadrupole_coupling_size_MHz": 159, "highest_NQR_line_MHz": 43.6}, "Sn1": {"Vzz_1e21_V_per_m2": -12.5, "asymmetry": 0.9}, "Sn2": {"Vzz_1e21_V_per_m2": 15.0, "asymmetry": 0.98}, "Sn3": {"Vzz_1e21_V_per_m2": 17.5, "asymmetry": 0.05}}}, "ground_state": {"method": "r²SCAN", "program": "our DFT code", "energy_above_hull_meV_per_atom": 70, "magnetic_order": "none"}, "notes_on_the_results": {"notes": ["At Pd, Sn1, Sn2 and Sn3, a coarser mesh of k-points may change the gradient by up to a quarter, or by 0.04 × 10²¹ V/m² where it is small.", "Where the asymmetry is near 1, Vzz's sign and axis say little.", "The remaining notes are on the crystal's structure and ground state.", "The crystal's relaxation moved far from the starting structure."]}, "run_times": {"this_property": ["Our DFT code, r²SCAN single point with electric field gradients, 2 runs (14 atoms): 28 s (200 k-points) and 50 s (432 k-points) on 16 vCPUs (Intel Xeon)."]}}